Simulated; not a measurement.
{"formula": "Ca2MgAg4Ga3", "space_group": "P-4m2", "property": "electric field gradients and quadrupole couplings", "method": {"name": "r²SCAN", "program": "dft", "known_error": "In our tests on 74 crystals, 83 quadrupole couplings of various elements lay typically 10% from the measured ones, and within 25% four times in five, though small ones can be far off."}, "notes": ["The gradients are for atoms at rest. Vzz is the tensor's principal value of largest size. A coupling is the size of eQVzz/h, for the isotope's tabulated quadrupole moment Q (Stone, IAEA, INDC(NDS)-0833, 2021). A site's number counts its element's sites in the structure's order."], "caution": "Some of these results are doubtful; see the notes after them.", "values": {"sites": {"Ca": {"Vzz_1e21_V_per_m2": 1.09, "asymmetry": 0.43, "isotope": "43Ca", "quadrupole_coupling_size_MHz": 1.08, "highest_NQR_line_MHz": 0.227}, "Mg": {"Vzz_1e21_V_per_m2": 0.03}, "Ag1": {"Vzz_1e21_V_per_m2": null}, "Ag2": {"Vzz_1e21_V_per_m2": null}, "Ag3": {"Vzz_1e21_V_per_m2": 6.74, "asymmetry": 0.59}, "Ga1": {"Vzz_1e21_V_per_m2": -1.19, "asymmetry": 0.0, "Vzz_axis": "along c", "isotope": "69Ga", "quadrupole_coupling_size_MHz": 4.92, "highest_NQR_line_MHz": 2.46}, "Ga2": {"Vzz_1e21_V_per_m2": -1.28, "asymmetry": 0.34, "Vzz_axis": "along c (towards a neighbouring Ag)", "isotope": "69Ga", "quadrupole_coupling_size_MHz": 5.3, "highest_NQR_line_MHz": 2.7}}}, "structure": {"cell": {"a": 4.279, "c": 11.49}, "sites": [["Ca", "2g", 0, 0.5, 0.2633], ["Mg", "1a", 0, 0, 0], ["Ag", "1c", 0.5, 0.5, 0.5], ["Ag", "1d", 0, 0, 0.5], ["Ag", "2g", 0, 0.5, 0.8548], ["Ga", "1b", 0.5, 0.5, 0], ["Ga", "2g", 0, 0.5, 0.6334]], "relaxed_in": "r²SCAN", "starting_structure": "a calculated one from the Alexandria database"}, "ground_state": {"method": "r²SCAN", "program": "dft", "energy_above_hull_meV_per_atom": 88, "magnetic_order": "none"}, "notes_on_the_results": {"notes": ["In 10²¹ V/m², Vzz comes out as −0.57 (asymmetry 0.00) at Ag1 and +0.13 (asymmetry 0.00) at Ag2. That isn't given as a value, since it changes much with the k-points.", "At Ga2, a coarser mesh of k-points changes the gradient by 9%.", "By Löwdin's projections, Ga1's p orbital along the axis of Vzz holds 0.98 electrons, and the two across it 0.98 each on average; Ga2's p orbital along the axis of Vzz holds 0.91 electrons, and the two across it 0.92 each on average. These counts move charge from anions to cations, so they compare only between sites with like neighbours, and to about 0.03 electron. In our tests an imbalance of under 0.2 electron followed the gradient poorly.", "At Ca, Mg and Ag3, a coarser mesh of k-points may change the gradient by up to a quarter, or by 0.04 × 10²¹ V/m² where it is small.", "At Mg the asymmetry comes out as 0.00, and 25Mg's coupling and highest NQR line as 0.146 and 0.044 MHz. Only Vzz is given as a value, and it shows only that the gradient is near zero, since in a metal so small a one may be mostly the k-mesh's noise."]}, "run_times": {"this_property": ["r²SCAN single point with electric field gradients, 2 runs (10 atoms): 19 s (968 k-points) and 43 s (1,960 k-points) on 16 vCPUs (AMD EPYC).", "r²SCAN single point (10 atoms, 384 k-points): 40 s on 4 vCPUs (AMD EPYC).", "Together these used 19 vCPU-minutes."]}}